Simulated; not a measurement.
{"formula": "Mg2GeO4", "space_group": "Pnma", "property": "lattice thermal conductivity", "of": {"temperature_K": 300}, "method": {"name": "the phonons' Boltzmann equation with three-phonon, four-phonon and isotope scattering, and wave-like tunnelling between branches, on forces from r²SCAN", "program": "The DFT code, phono3py 4.13 and FourPhonon 1.3, with our own scripts for the force constants", "known_error": "In our test of r²SCAN near 300 K on 44 crystals that are bonded in three dimensions, it lay typically 13% above single crystals' measured values and 50% above polycrystals', and one in ten was off by a factor of 2."}, "notes": ["The crystal is taken as perfectly ordered, and any mixing of its elements on one kind of site, as in a solid solution, would usually lower the conductivity, and greatly if their masses differ widely.", "The conductivity is a mean over directions, for the perfect lattice as it is at 0 K, whether or not that survives to this temperature.", "The force constants were fitted to the forces in 50 randomly displaced supercells, with Born charges found by perturbation theory with r²SCAN.", "The strongest bonds set the cubic forces' share, which says little of a loosely held atom.", "The carriers' medians are weighted by the heat that each mode carries, and that of the free path needn't be the product of the other two. These medians follow whichever modes still carry the heat, so more scattering can raise them.", "Branches are counted from the lowest at each wavevector.", "The phonons' mesh has 189 wavevectors, and a listed mode's share of the heat is that of all its equivalent wavevectors together. The modes nearest Γ also stand for the longer waves that the mesh misses, so their shares, and those of the lowest frequencies, depend on the mesh.", "Tunnelling between branches is in the conductivity, and is left out of the shares of the heat and of the medians.", "The grains' walls are taken to scatter every phonon. The values by axis within one grain have the bulk crystal's tunnelling.", "An element's sites are numbered in the order in which the structure lists them.", "Wavevectors q are in the reciprocal axes of the conventional cell.", "The remaining notes are on the crystal's structure and ground state.", "A real form can lie above another if it is made at high pressure or temperature. DFT can also misrank two forms, as r²SCAN puts rutile above anatase, and hcp Co above bcc.", "The gap in r²SCAN is typically 20 to 30% too narrow, by our tests."], "structure": {"cell": {"a": 10.292, "b": 6.023, "c": 4.913}, "sites": [["Mg", "4a", 0, 0, 0], ["Mg", "4c", 0.2243, 0.25, 0.4928], ["Ge", "4c", 0.4053, 0.25, 0.9356], ["O", "4c", 0.06, 0.25, 0.7292], ["O", "4c", 0.4082, 0.25, 0.2883], ["O", "8d", 0.1647, 0.521, 0.2661]], "relaxed_in": "r²SCAN", "starting_structure": "a calculated one from the Materials Project"}, "values": {"conductivity_W_per_m_K": 8.1, "conductivity_by_axis_W_per_m_K": {"a": 5.3, "b": 9.0, "c": 9.9}, "isotopically_pure_conductivity_W_per_m_K": 8.3, "conductivity_in_100_nm_grains_W_per_m_K": 5.4, "conductivity_by_axis_within_one_100_nm_grain_W_per_m_K": {"a": 3.5, "b": 6.4, "c": 6.4}, "frequency_below_which_heat_is_carried_in_100_nm_grains_cm-1": {"50%": 104, "90%": 230}, "percent_of_heat_by_the_lowest_three_branches_in_100_nm_grains": 54, "lattice_thermal_diffusivity_mm2_per_s": 2.9, "isochoric_heat_capacity_MJ_per_m3_K": 2.76, "heat_carriers": {"median_free_path_nm": 34, "median_speed_km_per_s": 4.0, "median_lifetime_ps": 8.0, "percent_of_heat_capacity_that_carries_half_the_heat": 0.79}, "frequency_below_which_heat_is_carried_cm-1": {"50%": 83, "90%": 189}, "percent_of_heat_by_frequency_cm-1": {"0 to 100": 61, "100 to 150": 23, "150 to 200": 8, "200 to 250": 2, "250 to 300": 2, "over 300": 4}, "percent_of_heat_by_branch": {"1": 18, "2": 29, "3": 17, "4": 10, "5": 5, "6": 2, "7 to 84": 19}, "modes_that_carry_the_most_heat": [{"branch": 3, "at": "q = (0, 0, 1/9)", "equivalent_wavevectors": 2, "frequency_cm-1": 67, "speed_km_per_s": 8.7, "lifetime_ps": 27, "percent_of_heat": 5.7}, {"branch": 2, "at": "q = (0, 1/7, 1/9)", "equivalent_wavevectors": 4, "frequency_cm-1": 53, "speed_km_per_s": 4.8, "lifetime_ps": 43, "percent_of_heat": 5.2}, {"branch": 2, "at": "q = (1/3, 0, 1/9)", "equivalent_wavevectors": 4, "frequency_cm-1": 61, "speed_km_per_s": 4.4, "lifetime_ps": 35, "percent_of_heat": 4.6}, {"branch": 3, "at": "q = (0, 1/7, 0)", "equivalent_wavevectors": 2, "frequency_cm-1": 58, "speed_km_per_s": 7.1, "lifetime_ps": 24, "percent_of_heat": 3.5}, {"branch": 3, "at": "q = (0, 1/7, 1/9)", "equivalent_wavevectors": 4, "frequency_cm-1": 82, "speed_km_per_s": 7.4, "lifetime_ps": 9.3, "percent_of_heat": 2.7}, {"branch": 4, "at": "q = (1/3, 0, 0)", "equivalent_wavevectors": 2, "frequency_cm-1": 73, "speed_km_per_s": 6.4, "lifetime_ps": 14, "percent_of_heat": 2.6}, {"branch": 1, "at": "q = (1/3, 1/7, 1/9)", "equivalent_wavevectors": 8, "frequency_cm-1": 63, "speed_km_per_s": 4.0, "lifetime_ps": 13, "percent_of_heat": 2.4}, {"branch": 2, "at": "q = (1/3, 1/7, 1/9)", "equivalent_wavevectors": 8, "frequency_cm-1": 69, "speed_km_per_s": 4.2, "lifetime_ps": 12, "percent_of_heat": 2.3}], "heat_capacity_weighted_anharmonic_linewidth_percent_of_frequency": 1.5, "cubic_forces_at_classical_thermal_displacements_percent_of_harmonic": 15, "four_phonon_percent_of_heat_carrying_phonons_scattering": 6, "tunnelling_percent_of_conductivity": 5}, "ground_state": {"method": "r²SCAN", "program": "dft", "energy_above_hull_meV_per_atom": 18, "magnetic_order": "none"}, "notes_on_the_results": {"notes": ["The conductivity would be 7% higher without four-phonon scattering, and unchanged in the relaxation-time approximation.", "Our own correction for the longest sound waves, which phono3py's mesh samples poorly, gives 15% of the conductivity.", "Tunnelling isn't calculated again for the mean values without four-phonon scattering, with one isotope of each element and in grains, but is held at 0.43 W/(m K).", "By the fitted force constants, the lowest optical mode at Γ is 79 cm⁻¹, moving the atoms mostly along b, with 47% of its kinetic energy on Ge, 29% on O (17% on O3) and 24% on Mg (15% on Mg1); and the lowest mode of the waves that double the cell, at q = (1/2, 0, 0), is 56 cm⁻¹, moving the atoms mostly along b, with 43% of its kinetic energy on Ge, 33% on O (17% on O3) and 25% on Mg (14% on Mg1 and 11% on Mg2).", "A separate calculation of its harmonic spectrum, by frozen waves, found no imaginary mode at its own wavevectors.", "The remaining notes are on the crystal's structure and ground state.", "The crystal lies 18 meV per atom above another structure of this formula, a measured one (COD 9010486) in space group Fd-3m."]}, "run_times": {"this_property": ["Drawing of randomly displaced supercells: 2 s on 4 vCPUs (AMD EPYC).", "r²SCAN single point, 54 runs: from 7 s (112 atoms, 2 k-points) to 28 s (140 atoms, 6 k-points) on 16 vCPUs (AMD EPYC), summing to 14 min.", "r²SCAN DFPT permittivity and Born charges with their ground state (28 atoms, 36 k-points, further k-points of its own for the field's response): 15 s on 16 vCPUs (AMD EPYC).", "phono3py and FourPhonon, phonon Boltzmann transport with three-phonon scattering and randomly sampled four-phonon processes, after a fit of force constants to given forces (28 atoms, 189 three-phonon q-points): 5.0 min on 16 vCPUs (AMD EPYC).", "Together these used 5.2 vCPU-hours."]}}